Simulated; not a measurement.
{"series": "In on Zn in ZnSe", "what_changes": "the dopant's concentration, and with it the shape of its ordered array", "about": "These values are gathered from the members' own records, and the series may have further members that aren't given here. A pair of members is compared in the methods that have both. The methods disagree on it if two put it in opposite orders, each by more than any stated margin, and it's otherwise too close to tell if one is within that margin. Signs are counted likewise. A percentage is null where the mean size is within the margin. Agreement between methods doesn't show that they're right.", "quantities": [{"quantity": "the gap between the cell's own filled and empty bands, at the undoped lattice, in eV", "methods_and_checks": ["Plane-wave PAW calculations in VASP 6.6.1 (our patched build) of ordered supercells with the undoped lattice, on r²SCAN's structures (with rVV10 in a layered host), with no spin–orbit coupling. Our own script unfolds their bands onto the host's. It's over the k-points that were run, and counts the dopant's own bands. It's negative where they overlap, and isn't given where the carriers are clearly free or a band is partly filled."], "members": [{"member": "1.56% of the Zn sites (3.4×10²⁰ cm⁻³)", "note": "In TASK it has a moment. In TASK and LAK its carriers are neither clearly free nor clearly bound. In TASK a band edge isn't well defined.", "TASK": -0.183}, {"member": "3.12% of the Zn sites (6.9×10²⁰ cm⁻³)", "note": "In r²SCAN, TASK and LAK it has a moment. In r²SCAN, TASK and LAK its carriers are neither clearly free nor clearly bound. In r²SCAN, TASK and LAK a band edge isn't well defined.", "TASK": 0.087, "LAK": -0.225}, {"member": "6.25% of the Zn sites (1.4×10²¹ cm⁻³)", "note": "In HSE06, r²SCAN, TASK and LAK it has a moment. In HSE06, r²SCAN, TASK and LAK its carriers are neither clearly free nor clearly bound. In HSE06, TASK and LAK a band edge isn't well defined.", "HSE06": -0.272, "r²SCAN": -0.604, "TASK": 0.103, "LAK": -0.186}], "agreement": {"margin": 0.01, "all methods": {"on_each_member's_sign": {"agree": 0, "disagree": 2}, "on_each_pair's_order": {"agree": 1, "disagree": 0}}, "LAK against TASK": {"on_each_member's_sign": {"agree": 0, "disagree": 2}, "on_each_pair's_order": {"agree": 1, "disagree": 0}, "mean_difference": -0.3, "mean_absolute_difference_as_percent_of_the_mean_size": 316.3, "mean_absolute_difference_in_changes_between_members_as_percent_of_their_mean_size": 143.8}}}, {"quantity": "the change in the gap between the host's band edges, at the undoped lattice, in eV", "methods_and_checks": ["Plane-wave PAW calculations in VASP 6.6.1 (our patched build) of ordered supercells with the undoped lattice, on r²SCAN's structures (with rVV10 in a layered host), with no spin–orbit coupling. Our own script unfolds their bands onto the host's. None of these functionals has the carriers' dynamical screening, which narrows a real doped crystal's gap, and only the hybrid has part of their exchange. The gap's narrowing by carriers missed our check: for Si in β-Ga₂O₃ and Zn in GaAs, HSE06 gave only about 12% of that inferred from measurements, and the meta-GGAs about 5%. For 11 isovalent dopants in tetrahedral hosts and In₂O₃, HSE06's change of gap, with the lattice free, always had the measured sign, and a median error of 0.02 eV, or 18% (15 to 34% in the meta-GGAs). It missed our check on the differences between one host's dopants. The array's shape matters. For 147 dopants in two shapes of cell, scaled to one concentration, r²SCAN's change of gap differed by a median of 0.012 eV (28% of it), and for one in ten by over 0.04 eV, or more than its own size. The edges are the host's own, at Γ and at Γ, and each is the mean of any states that the dopant splits, at one k-point of the cell. Its own states, a split-off one or another valley may lie further into the gap."], "members": [{"member": "1.56% of the Zn sites (3.4×10²⁰ cm⁻³)", "note": "In TASK it has a moment. In TASK and LAK its carriers are neither clearly free nor clearly bound. In TASK a band edge isn't well defined.", "r²SCAN": -0.067, "LAK": -0.072}, {"member": "3.12% of the Zn sites (6.9×10²⁰ cm⁻³)", "note": "In r²SCAN, TASK and LAK it has a moment. In r²SCAN, TASK and LAK its carriers are neither clearly free nor clearly bound. In r²SCAN, TASK and LAK a band edge isn't well defined."}, {"member": "6.25% of the Zn sites (1.4×10²¹ cm⁻³)", "note": "In HSE06, r²SCAN, TASK and LAK it has a moment. In HSE06, r²SCAN, TASK and LAK its carriers are neither clearly free nor clearly bound. In HSE06, TASK and LAK a band edge isn't well defined.", "r²SCAN": -0.214}]}, {"quantity": "the change in the gap once the lattice is free, in eV", "methods_and_checks": ["Plane-wave PAW calculations in VASP 6.6.1 (our patched build) of ordered supercells with the undoped lattice, on r²SCAN's structures (with rVV10 in a layered host), with no spin–orbit coupling. Our own script unfolds their bands onto the host's. None of these functionals has the carriers' dynamical screening, which narrows a real doped crystal's gap, and only the hybrid has part of their exchange. The gap's narrowing by carriers missed our check: for Si in β-Ga₂O₃ and Zn in GaAs, HSE06 gave only about 12% of that inferred from measurements, and the meta-GGAs about 5%. For 11 isovalent dopants in tetrahedral hosts and In₂O₃, HSE06's change of gap, with the lattice free, always had the measured sign, and a median error of 0.02 eV, or 18% (15 to 34% in the meta-GGAs). It missed our check on the differences between one host's dopants. The array's shape matters. For 147 dopants in two shapes of cell, scaled to one concentration, r²SCAN's change of gap differed by a median of 0.012 eV (28% of it), and for one in ten by over 0.04 eV, or more than its own size. The edges are the host's own, at Γ and at Γ, and each is the mean of any states that the dopant splits, at one k-point of the cell. Its own states, a split-off one or another valley may lie further into the gap. To that is added the undoped host's change of gap, in r²SCAN, under the strain that would free the doped cell."], "members": [{"member": "1.56% of the Zn sites (3.4×10²⁰ cm⁻³)", "note": "In TASK it has a moment. In TASK and LAK its carriers are neither clearly free nor clearly bound. In TASK a band edge isn't well defined.", "r²SCAN": -0.101, "LAK": -0.106}, {"member": "3.12% of the Zn sites (6.9×10²⁰ cm⁻³)", "note": "In r²SCAN, TASK and LAK it has a moment. In r²SCAN, TASK and LAK its carriers are neither clearly free nor clearly bound. In r²SCAN, TASK and LAK a band edge isn't well defined."}, {"member": "6.25% of the Zn sites (1.4×10²¹ cm⁻³)", "note": "In HSE06, r²SCAN, TASK and LAK it has a moment. In HSE06, r²SCAN, TASK and LAK its carriers are neither clearly free nor clearly bound. In HSE06, TASK and LAK a band edge isn't well defined.", "r²SCAN": -0.335}]}, {"quantity": "the lattice's mean linear strain over the dopants' density, in Å³", "methods_and_checks": ["r²SCAN in VASP 6.6.1 (our patched build): the stress of an ordered supercell, relaxed at the undoped lattice, over the host's stiffness. Against measured lattices, for 17 dopants in Si, Ge, diamond, GaAs, GaSb and two oxides, the median error in the strain over the dopants' density was 0.25 Å³, or 9%, with every sign right, which passed our check. In those oxides, Nb's in SrTiO₃ was 1% too large, and Sn's in In₂O₃ 37% too small. It has no layered host."], "members": [{"member": "1.56% of the Zn sites (3.4×10²⁰ cm⁻³)", "note": "In TASK it has a moment. In TASK and LAK its carriers are neither clearly free nor clearly bound. In TASK a band edge isn't well defined.", "r²SCAN": 7.6}, {"member": "3.12% of the Zn sites (6.9×10²⁰ cm⁻³)", "note": "In r²SCAN, TASK and LAK it has a moment. In r²SCAN, TASK and LAK its carriers are neither clearly free nor clearly bound. In r²SCAN, TASK and LAK a band edge isn't well defined.", "r²SCAN": 7.08}, {"member": "6.25% of the Zn sites (1.4×10²¹ cm⁻³)", "note": "In HSE06, r²SCAN, TASK and LAK it has a moment. In HSE06, r²SCAN, TASK and LAK its carriers are neither clearly free nor clearly bound. In HSE06, TASK and LAK a band edge isn't well defined.", "r²SCAN": 6.84}]}]}